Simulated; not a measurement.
{"property": "adsorption energy", "adsorbate": "N2", "adsorbate_name": "nitrogen", "adsorbate_formula": "N2", "surface": "bare rutile SnO₂(110)", "series": ["Adsorption of light diatomic gases on bare rutile SnO₂(110), changing the molecule", "Adsorption of N2 on bare oxides, changing the oxide", "Adsorption of N2 on rutile SnO₂(110), changing how the surface is ended"], "definition": "The energy of the slab with one adsorbate, less those of the relaxed clean slab and the free adsorbate, so that a negative one means binding. It has no zero-point, thermal or spin–orbit term.", "method": "Plane-wave PAW DFT, with a dipole correction and Gaussian smearing of 0.01 eV, extrapolated to none. r²SCAN+rVV10 relaxed the slabs at a cutoff of 570 eV with the Γ point. rev-vdW-DF2, RPBE-D3, HSE06-D3 and ωB97M-V are self-consistent single points on those structures, at 510 eV (570 for ωB97M-V). D3 is the dftd3 library's, with zero damping for RPBE and Becke–Johnson damping for HSE06. The free adsorbate is in a box, at Γ. The DFT code's cutoffs are the middle of a smooth edge, and its single points have its search for lower electronic states. The slab's runs have no spin, and that with the adsorbate was tested for a magnetic state.", "slab": "The slab was cut from the bulk crystal, with 4 trilayers, of which the lowest 2 are held. Its back is bare and relaxed. Its cell has 96 O and 48 Sn, and one adsorbate on one side, which is 0.78 per nm².", "search": "The learned potential PET-MAD with D3 proposed poses from 80 starts and 24 further moves. DFT took a few steps in 10 trials, and went on to relax 4. The search was for the whole molecule, and didn't look for its reactions, whose products may lie much lower. Starts were put in contact, so a barrier may lie between the gas and a structure here.", "known_errors": "Against 25 measured energies of small molecules on bare MgO, TiO₂ and ZnO, r²SCAN+rVV10 passed our check. It missed them by 0.12 eV on average (20% of their mean), always binding too strongly, and changes between like cases by 0.08 eV (23%). The other methods' errors in the energies were 9% in rev-vdW-DF2, 17% in RPBE-D3, 24% in HSE06-D3 and 19% in ωB97M-V. In 76 adsorptions of molecules on silicon and, less often, its oxide and nitride, mostly weak ones, the mean differences from our values corrected to CCSD(T) were 8% (0.05 eV) for r²SCAN+rVV10, 10% for rev-vdW-DF2, 12% for ωB97M-V, 15% for RPBE-D3 and 17% for HSE06-D3. In 70 random cases, two searches that were at least as thorough as this one differed by over 0.05 eV in five (by up to 1.2 eV, or about 50%), and in a sixth only one of them found a minimum with the molecule whole. So a lower structure is missed in a few per cent or more. In 25 cases, 1.3 to 2 times the area moved the energy by 0.02 eV on average (1%), and 0.19 at most. In 27 cases on nine crystalline faces, a slab half as thick again moved it by 0.01 eV on average (1%) and 0.08 at most, but on rutile TiO₂(110) the thickness moved it by up to 0.3 eV (12%).", "notes": ["Binding on this face changes with the number of layers. On the bare slab, split water is bound about 0.1 eV (6%) more weakly than with five or six."], "adsorption_energy_eV": {"r²SCAN+rVV10": -0.42, "rev-vdW-DF2": -0.31, "RPBE-D3": -0.24, "HSE06-D3": -0.41, "ωB97M-V": -0.44}, "agreement": "The 5 functionals agree on the sign. They span 0.20 eV, or 48% of r²SCAN+rVV10's value.", "in_r²SCAN+rVV10": {"geometry": {"about": "A bond here is a distance within 0.4 Å of the sum of two covalent radii, or 0.3 Å with H, and a partial one within about 0.7 Å.", "binding": "Its N is near enough to the surface's Sn for a long or partial bond.", "bonds_to_the_surface": {"adsorbate N to surface Sn (which had bonds to 5 O)": {"ang": [2.56], "bond_index_ICOBI": [0.19]}}, "height_of_its_lowest_N_over_the_outermost_O_ang": 1.02, "its_most_changed_bonds_free_and_adsorbed_ang": {"N–N": [[1.092, 1.091]]}, "largest_move_in_the_slab_but_for_H_ang": {"O": 0.04}, "shortest_distance_to_its_periodic_images_ang": 11.71}, "parts_of_the_energy_eV": {"straining_the_slab": 0.02, "straining_the_adsorbate": 0.0, "joining_the_two_in_those_shapes": -0.44}, "rVV10's_term_within_the_whole_eV": -0.13, "bader_charges_e": {"net_on_the_adsorbate's_atoms": 0.03, "at_its_closest_bonds_before_and_after": {"adsorbate N": [0.0, -0.11], "surface Sn (which had bonds to 5 O)": [2.53, 2.57]}}, "dipole_of_the_free_adsorbate_debye": 0.0, "shift_of_the_vacuum_level_on_adsorption_eV": -0.26, "vibrations": {"about": "Harmonic and unscaled. The slab is fixed. Modes against the surface are rough, and those under 100 cm⁻¹ aren't listed.", "free_per_cm": [2430], "adsorbed_per_cm": [2440, 194, 177, 132], "change_of_zero_point_energy_on_adsorption_eV": 0.04}, "structure": {"about": "In Å, from the slab's nearest atom, with z along the outward normal.", "cell_ang": [[11.709, 0.0, 0.0], [4.018, 10.997, 0.0], [0.0, 0.0, 30.0]], "adsorbate": ["N 0.01 0.00 3.65", "N 0.00 0.00 2.56"], "nearest_atoms_of_the_slab": ["Sn 0.00 0.00 0.00", "O 2.04 -0.10 0.23", "O -0.61 -1.95 0.23", "O 0.61 1.94 0.23", "O -2.04 0.10 0.23", "O 1.90 -2.72 1.53", "O -1.90 2.72 1.53", "Sn 2.62 1.83 -0.05", "Sn -2.62 -1.84 -0.05", "Sn 3.23 -1.83 0.36"]}}, "orbital_levels_from_the_vacuum_eV": {"about": "A thin slab's edges differ from a thick crystal's, and may be those of either face. An empty level within 1.2 eV of the vacuum is left out.", "r²SCAN+rVV10": {"clean_slab_over_the_whole_zone": {"highest_filled": -7.83, "lowest_empty": -6.4}, "free_adsorbate": {"highest_filled": -10.7, "lowest_empty": -1.54}, "with_the_adsorbate_on_the_mesh": {"highest_filled": -7.59, "lowest_empty": -6.12, "shares_of_those_on_the_adsorbate": [0.0, 0.0]}}, "HSE06": {"clean_slab_over_the_whole_zone": {"highest_filled": -8.64, "lowest_empty": -6.22}, "free_adsorbate": {"highest_filled": -11.78}, "with_the_adsorbate_on_the_mesh": {"highest_filled": -8.41, "lowest_empty": -5.94, "shares_of_those_on_the_adsorbate": [0.0, 0.0]}}}, "runs_below": "They are those on the slab with its adsorbate, and any that ran out of memory. The references' had like inputs, and are left out with their warnings. The first steps were stopped after six on purpose, which the DFT code can call a failure.", "run_times": ["search for poses with the learned potential PET-MAD-S 1.6.0 and D3 (146 atoms): 1,247 s on 16 vCPUs (AMD EPYC).", "r²SCAN+rVV10 first steps from several poses in the DFT code, 3 runs (146 atoms): 204 to 514 s each on 8 vCPUs (AMD EPYC).", "r²SCAN+rVV10 relaxation, 3 runs (146 atoms): 152 to 251 s each on 8 vCPUs (Intel Xeon).", "r²SCAN+rVV10 forces at displaced structures, for vibrations, in the DFT code (146 atoms): 1,363 s on 8 vCPUs (Intel Xeon).", "r²SCAN+rVV10 single point (146 atoms): 687 s on 8 vCPUs (Intel Xeon).", "rev-vdW-DF2 and RPBE single points (146 atoms): 90 s on 8 vCPUs (Intel Xeon).", "HSE06 single point (146 atoms): 464 s on 8 vCPUs (AMD EPYC).", "ωB97M-V single point (146 atoms): 2,101 s on 8 vCPUs (AMD EPYC)."]}